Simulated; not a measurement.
{"formula": "C17H14O", "space_group": "P-1", "property": "orbital make-up of the electronic states", "method": {"name": "r²SCAN+rVV10, with Löwdin's projections of the states", "program": "our DFT code", "known_error": "In our tests on 61 crystals, our DFT code and VASP agreed within 0.05 eV on a centre and 1 point on a share nine times in ten, but another choice of orbitals often changes a share by 10 to 60% of itself, and typically moves a centre by 0.1 eV, or by 0.3 for an early metal's d and 0.7 for a metal's p."}, "notes": ["Our DFT code projects the states on free atoms' orbitals, made orthogonal by Löwdin's method, and our own script averages over energy, so counts and shares are approximate.", "A shell's centre is the mean energy of the middle 80% of its filled states, over all its element's atoms, and its marks are the means around their 10% and 90% points. Its count includes its share of the bonds, so a formally empty shell has one too.", "Energies are from the valence-band top, and states are counted down to −12 eV. A shell may have gaps between its marks, so its centre is a mean and needn't be a level. Weight in a distant band can pull a mark far out, and the centre too.", "The shares of the highest filled and the lowest empty state are means over any states that are degenerate with them. Those within 0.3 eV can differ, since a flatter band nearby can outweigh that state.", "The rest of the states lies in shells that aren't named, such as most elements' outer s, or in no orbital, as between the atoms."], "caution": "Some of these results are doubtful; see the notes after them.", "structure": {"cell": {"a": 7.968, "b": 8.598, "c": 9.276, "alpha": 86.06, "beta": 76.1, "gamma": 71.72}, "sites": [["C", "2i", 0.0424, 0.2442, 0.4067], ["C", "2i", 0.0655, 0.8369, 0.1942], ["C", "2i", 0.0642, 0.8088, 0.3423], ["C", "2i", 0.088, 0.2109, 0.5547], ["C", "2i", 0.0915, 0.1555, 0.8529], ["C", "2i", 0.1309, 0.7565, 0.5819], ["C", "2i", 0.1179, 0.4052, 0.1809], ["C", "2i", 0.1697, 0.2706, 0.2723], ["C", "2i", 0.2085, 0.7898, 0.4248], ["C", "2i", 0.2333, 0.7415, 0.6994], ["C", "2i", 0.2385, 0.4278, 0.0518], ["C", "2i", 0.2432, 0.203, 0.6002], ["C", "2i", 0.2425, 0.1752, 0.7514], ["C", "2i", 0.3452, 0.1599, 0.2318], ["C", "2i", 0.391, 0.5824, 0.6898], ["C", "2i", 0.4109, 0.3151, 0.0104], ["C", "2i", 0.4631, 0.181, 0.1005], ["H", "2i", -0.0159, 0.494, 0.2135], ["H", "2i", 0.095, 0.1358, 0.9692], ["H", "2i", 0.1395, 0.7535, 0.8086], ["H", "2i", 0.1855, 0.851, 0.1166], ["H", "2i", 0.197, 0.5335, -0.017], ["H", "2i", 0.2879, 0.845, 0.6884], ["H", "2i", 0.345, 0.4747, 0.6945], ["H", "2i", 0.3634, 0.2185, 0.5242], ["H", "2i", 0.3627, 0.1709, 0.7883], ["H", "2i", 0.3859, 0.0547, 0.3012], ["H", "2i", 0.458, 0.576, 0.7806], ["H", "2i", 0.4031, 0.9079, 0.9307], ["H", "2i", 0.492, 0.5765, 0.586], ["H", "2i", 0.5036, 0.3313, 0.908], ["O", "2i", 0.3606, 0.8005, 0.3742]], "relaxed_in": "r²SCAN+rVV10", "starting_structure": "a measured one from the Crystallography Open Database"}, "values": {"filled_shells": {"C 2p": {"electrons_per_atom": 2.8, "centre_eV": -4.78, "lower_mark_eV": -9.4, "upper_mark_eV": -1.2}, "H 1s": {"electrons_per_atom": 0.7, "centre_eV": -5.53, "lower_mark_eV": -10.1, "upper_mark_eV": -3.0}, "O 2p": {"electrons_per_atom": 4.6, "centre_eV": -3.75, "lower_mark_eV": -7.1, "upper_mark_eV": -0.7}}, "shares_within_0.3_eV_of_the_valence_band_top_percent": {"C 2p": 96, "H 1s": 2, "O 2p": 1, "the rest": 1}, "shares_within_0.3_eV_of_the_conduction_band_bottom_percent": {"C 2p": 78, "O 2p": 19, "H 1s": 1, "the rest": 3}, "shares_of_the_highest_filled_state_percent": {"C 2p": 96, "H 1s": 2, "O 2p": 1, "the rest": 1}, "shares_of_the_lowest_empty_state_percent": {"C 2p": 77, "O 2p": 20, "H 1s": 1, "the rest": 3}}, "ground_state": {"method": "r²SCAN+rVV10", "program": "our DFT code", "energy_above_hull_meV_per_atom": 171, "magnetic_order": "none"}, "notes_on_the_results": {"notes": ["What a shell has below the lowest energy that is counted, as in the 2s bands of N, O and F, is left out, so its count can be short. That limit may run through a band here, so the marks and centres of H 1s may depend on it.", "The remaining notes are on the crystal's structure and ground state.", "Its volume ends 9% smaller than in the measured structure from which it began. The calculation leaves out thermal and zero-point expansion.", "In our tests on crystals of molecules, so narrow a gap in r²SCAN+rVV10 was typically 25 to 40% narrower than HSE06's, which may itself be too narrow."]}, "run_times": {"this_property": ["Our DFT code, r²SCAN+rVV10 single point with density of states (64 atoms, 36 k-points, 336-point k-mesh for the density of states): 3.8 min on 16 vCPUs (Intel Xeon)."]}}